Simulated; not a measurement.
{"formula": "RuMo2Se4", "space_group": "P-1", "property": "point defect", "of": {"defect": "P on Se's site", "site": ["Se", "2i", 0.3705, 0.6265, 0.2716]}, "method": {"name": "r²SCAN supercell at one k-point, searched from several starting structures in PBEsol, corrected for its size, and set against HSE06's band edges", "program": "VASP 6.6.1, with our DFT code for the band edges and the permittivity, and pydefect 0.10.1 for the correction", "known_error": "Twenty-four acceptors' levels were 0.26 eV from measured ones on average, and mostly too deep; formation energies were 0.5 eV off for Schottky and Frenkel pairs, nearly all in halides, and a like calculation of neutral oxygen vacancies was 0.8 eV off."}, "notes": ["This method can miss carriers that trap themselves on low-spin Co in its oxides, so it may miss one on Ru here, and a shallow level may in truth be deep.", "Only the nearest neighbours are listed, so longer bonds may be left out."], "caution": "Some of these results are doubtful; see the notes after them.", "values": {"host_band_gap_eV": 0.91, "stable_charges": [0, -1], "transition_levels": [{"charges": "0/-1", "above_valence_band_eV": 0.05, "below_conduction_band_eV": 0.86, "kind": "shallow acceptor"}], "formation_energy_with_fermi_level_at_valence_band_top_eV": {"0": 1.53, "-1": 1.58}, "formation_energy_with_fermi_level_in_mid_gap_eV": 1.12, "growth_for_these_energies": {"favours_the_defect": "most", "chemical_potentials_from_elements_at_0_K_eV": {"P": -1.05, "Se": -0.88}, "in_equilibrium_with": ["solid MoSe₂ from the Materials Project", "solid MoRu₃P₂ from Alexandria"]}}, "structure": {"cell": {"a": 6.705, "b": 6.709, "c": 6.814, "alpha": 92.14, "beta": 94.38, "gamma": 94.02}, "sites": [["Ru", "2i", 0.0504, 0.4108, 0.238], ["Mo", "2i", 0.0845, 0.7625, 0.448], ["Mo", "2i", 0.2633, 0.4589, 0.5906], ["Se", "2i", 0.1222, 0.285, 0.8825], ["Se", "2i", 0.2304, 0.1311, 0.3809], ["Se", "2i", 0.2769, 0.7873, 0.7835], ["Se", "2i", 0.3705, 0.6265, 0.2716]], "relaxed_in": "r²SCAN", "starting_structure": "a calculated one from the Materials Project"}, "ground_state": {"method": "r²SCAN", "program": "our DFT code", "energy_above_hull_meV_per_atom": 0, "magnetic_order": "none"}, "notes_on_the_results": {"notes": ["Charges from +1 to −1 were calculated, in a supercell of 56 atoms whose images lie 10.9 Å apart. There, at one mean-value k-point, away from Γ, VASP relaxed ten defect structures with PBEsol, and then, with r²SCAN, the best at each charge that the defect held. A relaxation stops, often at its first step in the second functional, once it is predicted to gain under 4 meV more in the first or 8 meV in the second, and that gain is counted. One that runs out of steps may have up to 50 meV left. The size correction (after Kumagai and Oba) uses a static permittivity of 13.6 to 18.0 by axis. Of three sites it is on the one that is lowest at a charge of −1, by 0.01 and 0.48 eV in PBEsol. Its other charges were started only there, and on another site its levels may differ. Of the four sites that Se has, only three were calculated.", "Aligned by the mean electrostatic potential, HSE06's valence-band top lies 0.16 eV below r²SCAN's, and its conduction-band bottom 0.16 eV above r²SCAN's, whose gap is 0.59 eV with the supercell's settings. Unless it is said below, a deep level stays put while those edges move, so its depth changes by that edge's shift.", "The level (0/−1) is shallow: no deeper state of its hole was found by a search that began in PBEsol, and a hydrogen-like model with a calculated band mass of 0.91 free-electron masses binds it by roughly 0.051 eV.", "At a charge of −1, it has 1 Ru at 2.40 Å and 3 Mo at 2.43 to 2.55 Å, where Se had 1 Ru at 2.49 Å and 3 Mo at 2.54 to 2.67 Å.", "With the Fermi level at the valence-band top, the formation energy is 1.60 eV at a charge of +1. By these runs that charge is never stable, and in a larger cell the defect may not keep it.", "The remaining notes are on the crystal's structure and ground state.", "At its size, the gap in r²SCAN is typically 20 to 40% too narrow, by our tests, and can be under half the real one."]}, "run_times": {"this_property": ["Our DFT code, r²SCAN single point (14 atoms, 36 k-points): 13 s on 4 vCPUs (AMD EPYC).", "Our DFT code, HSE06 single point with band energies (14 atoms, 48 k-points, bands at 1 k-point): 6.0 min on 16 vCPUs (AMD EPYC).", "Our DFT code, HSE06 single point (14 atoms, 48 k-points): 3.4 min on 16 vCPUs (Intel Xeon).", "Our DFT code, r²SCAN single point with band energies (14 atoms, 72 k-points, bands at 4 k-points): 12 s on 16 vCPUs (Intel Xeon).", "Our DFT code, r²SCAN DFPT Γ-point phonons, permittivity and Born charges with their ground state (14 atoms, 128 k-points, further k-points of its own for the field's response): 6.6 min on 16 vCPUs (AMD EPYC).", "pydefect, finite-size charge corrections, 10 runs: 2 to 4 s each on 4 vCPUs (AMD EPYC), summing to 28 s.", "Its runs, timed or not, include those on the perfect crystal, and any on an element, but not those behind its hull of competing phases."]}}